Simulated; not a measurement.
{"formula": "BaAu2GeTe2S2", "space_group": "C2", "property": "electronic permittivity and Born charges", "method": {"name": "HSE06 perturbation theory, with the ions held, on the structure from r²SCAN+rVV10", "program": "dft", "known_error": "In our tests of HSE06 on 19 crystals without moments, the electronic permittivity was typically 2% from the measured one, and at worst 35% too low."}, "notes": ["The indices and the reflectance, at normal incidence, hold well below the gap and above the vibrations, and the polarisability is by Clausius and Mossotti's relation. A single permittivity is a mean over directions, and the single index and the reflectance follow from the mean electronic permittivity. The principal indices are listed lowest first, and the birefringence is their spread.", "Tensors have x along a and y in the plane of a and b, and a Born tensor is that of the atom at its site's listed position, with a row for each direction of the field. An element's sites are numbered in the structure's order.", "The structure's stability wasn't tested in HSE06.", "The values leave out spin–orbit coupling.", "The remaining notes are on the crystal's structure and ground state.", "Without spin–orbit coupling, a narrow gap in r²SCAN+rVV10 of a compound of Sb, Te, Hg or Tl can be too wide as well as too narrow."], "caution": "Some of these results are doubtful; see the notes after them.", "values": {"electronic_permittivity": 7.24, "refractive_index": 2.69, "principal_refractive_indices": [2.541, 2.656, 2.867], "birefringence": 0.326, "reflectance_below_the_gap": 0.21, "electronic_polarisability_Å3_per_formula_unit": 37.6, "electronic_permittivity_tensor": [[7.92, 0, -0.51], [0, 6.46, 0], [-0.51, 0, 7.35]], "born_charges_e": [{"site": "Ba", "mean": 2.87, "tensor": [[2.53, 0, 0.49], [0, 3.35, 0], [0.36, 0, 2.73]]}, {"site": "Au1", "mean": 0.7, "tensor": [[0.77, 0, 0.06], [0, 0.27, 0], [-0.18, 0, 1.08]]}, {"site": "Au2", "mean": 0.29, "tensor": [[0.74, 0, -0.11], [0, -0.1, 0], [-0.07, 0, 0.24]]}, {"site": "Ge", "mean": 2.55, "tensor": [[1.99, 0, -0.36], [0, 2.62, 0], [-0.97, 0, 3.04]]}, {"site": "Te", "mean": -1.21, "tensor": [[-0.78, 0.3, 0.08], [0.1, -1.08, 0.2], [0.14, 0.13, -1.76]]}, {"site": "S", "mean": -2.0, "tensor": [[-2.23, 0.49, -0.12], [0.21, -1.98, 0.21], [0.29, -0.02, -1.78]]}]}, "structure": {"cell": {"a": 10.332, "b": 8.424, "c": 6.775, "beta": 127.82}, "sites": [["Ba", "2a", 0, 0, 0], ["Au", "2b", 0, 0.3296, 0.5], ["Au", "2b", 0, 0.6792, 0.5], ["Ge", "2a", 0, 0.4719, 0], ["Te", "4c", 0.1936, 0.6567, 0.3802], ["S", "4c", 0.1536, 0.3227, 0.9394]], "relaxed_in": "r²SCAN+rVV10", "starting_structure": "a calculated one from the Open Quantum Materials Database"}, "ground_state": {"method": "r²SCAN+rVV10", "program": "dft", "energy_above_hull_meV_per_atom": 119, "magnetic_order": "none"}, "notes_on_the_results": {"notes": ["Those differ slightly, which adds to the error of any difference between the runs, and can by itself fail a check.", "The field's first k-mesh was too coarse, so HSE06's response is from a finer one.", "Where the gap without exact exchange is narrow or closed, as it is here, HSE06's electronic permittivity can be far off."]}, "run_times": {"this_property": ["HSE06 single point (8 atoms, 36 k-points): 38 s on 16 vCPUs (Intel Xeon).", "HSE06 DFPT permittivity and Born charges with their ground state (8 atoms, 36 k-points): 20 min on 16 vCPUs (Intel Xeon).", "r²SCAN DFPT permittivity and Born charges with their ground state (8 atoms, 36 k-points): 82 s on 16 vCPUs (Intel Xeon).", "r²SCAN DFPT permittivity and Born charges with their ground state (8 atoms, 100 k-points, further k-points of its own for the field's response): 55 s on 16 vCPUs (Intel Xeon).", "HSE06 DFPT permittivity and Born charges with their ground state (8 atoms, 150 k-points, further k-points of its own for the field's response): 5.8 min on 32 vCPUs (Intel Xeon).", "Together these used 9.3 vCPU-hours."]}}